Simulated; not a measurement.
{"formula": "PrBr3", "space_group": "P6_3/m", "property": "Bader charges", "method": {"name": "r²SCAN+rVV10, with Bader's analysis of the density", "program": "our DFT code", "known_error": "In our tests on ten compounds of lanthanides with 4f in the core, our DFT code's charge on the lanthanide was 0.03 to 0.08 e higher than VASP's, and no other element's differed by more."}, "notes": ["A Bader charge is not an oxidation state: in a salt it's usually smaller, and in an alloy it also counts how the atoms share the space.", "Our own script averages the atoms' charges, and gives any maximum of the density on a bond between two like atoms of a non-metal or metalloid to those atoms.", "The remaining notes are on the crystal's structure and ground state.", "Pr is calculated as trivalent, with its 4f electrons held in the core, so their moment and levels are left out. Its PAW file is pslibrary's, regenerated with an added f projector that was set by agreement with VASP.", "The gap in r²SCAN+rVV10 is usually too narrow, but the 4f levels that are left out, above all Pr's and Tb's, can really lie inside a wide gap, and make the real one narrower still."], "caution": "The crystal's structure or ground state is in some doubt; see the notes after the results.", "values": {"mean_charges_e": {"Pr": 2.06, "Br": -0.69}, "mean_basin_volumes_Å3": {"Pr": 19.4, "Br": 32.7}}, "structure": {"cell": {"a": 7.938, "c": 4.435}, "sites": [["Pr", "2c", "1/3", "2/3", 0.25], ["Br", "6h", 0.3842, 0.0859, 0.25]], "relaxed_in": "r²SCAN+rVV10", "starting_structure": "a measured one from the Crystallography Open Database"}, "ground_state": {"method": "r²SCAN+rVV10", "program": "our DFT code", "energy_above_hull_meV_per_atom": 0, "magnetic_order_without_4f_moments": "none"}, "notes_on_the_results": {"notes": ["The basins leave out 3% of the cell, where the density is under 0.001 electrons per bohr³.", "The remaining notes are on the crystal's structure and ground state.", "Only estimates put some other structures of this formula higher, so one may still be lower. They rest partly on a stored DFT result in VASP's r²SCAN, shifted by a fit to the scale of our DFT code's r²SCAN+rVV10, and partly on a structure that a learned potential relaxed, and DFT didn't."]}, "run_times": {"this_property": ["Our DFT code, r²SCAN+rVV10 single point with Bader charges (8 atoms, 225 k-points): 16 s on 4 vCPUs (AMD EPYC)."]}}